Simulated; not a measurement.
{"formula": "SiC", "space_group": "P6_3mc", "property": "point defect", "of": {"defect": "B on Si's site", "site": ["Si", "2b", "1/3", "2/3", 0.2501]}, "method": {"name": "HSE06 supercell at one k-point, with the atoms relaxed from where r²SCAN left them after a search in PBEsol, and corrected for its size, with r²SCAN's changes of energy in a larger supercell of 184 atoms", "program": "VASP 6.6.1, with our DFT code for the band gap and the permittivities, and pydefect 0.10.1 for the correction", "known_error": "Only two deep acceptors' levels were checked, which were 0.06 and 0.13 eV deeper than measured; those tests had no larger supercell and no relaxation in the hybrid."}, "notes": ["Only the nearest neighbours are listed, so longer bonds may be left out. An element's sites are numbered in the order in which the structure lists them.", "The remaining notes are on the crystal's structure and ground state.", "A crystal with this formula and space group has been made, but this one began from another, predicted structure, and needn't have the same arrangement of atoms.", "The gap in r²SCAN is typically 20 to 30% too narrow, by our tests."], "caution": "Some of these results are doubtful; see the notes after them.", "structure": {"cell": {"a": 3.078, "c": 10.076}, "sites": [["Si", "2a", 0, 0, 0], ["Si", "2b", "1/3", "2/3", 0.2501], ["C", "2a", 0, 0, 0.1874], ["C", "2b", "1/3", "2/3", 0.4381]], "relaxed_in": "r²SCAN", "starting_structure": "a calculated one from the Alexandria database"}, "values": {"host_band_gap_eV": 3.14, "stable_charges": [0, -1], "transition_levels": [{"charges": "0/-1", "above_valence_band_eV": null, "below_conduction_band_eV": null}]}, "ground_state": {"method": "r²SCAN", "program": "our DFT code", "energy_above_hull_meV_per_atom": 0, "magnetic_order": "none"}, "notes_on_the_results": {"notes": ["Charges from +1 to −1 were calculated, in a supercell of 96 atoms whose images lie 10.1 Å apart. There, at one mean-value k-point, away from Γ, VASP relaxed 17 defect structures with PBEsol, and then, with r²SCAN, the best at each charge that the defect held. A relaxation stops, often at its first step in the second functional, once it is predicted to gain under 4 meV more in the first or 8 meV in the second, and that gain is counted. One that runs out of steps may have up to 50 meV left. The size correction (after Kumagai and Oba) uses a static permittivity of 9.8 to 10.4 by axis. Each of two sites of Si had its own search through the charges. The numbers here are for the site Si2, on which the defect costs least in r²SCAN, to within 0.05 eV, at a charge of −1.", "VASP then relaxed the perfect cell and three of the defect's structures in HSE06, on the same lattice. The perfect cell's atoms hardly moved. The valence-band top is the perfect cell's highest level, moved by r²SCAN's step from its k-point to the true top, and the gap of 3.1 eV is HSE06's by our DFT code.", "A carrier is widely spread in the hybrid. In so small a cell its exchange with itself and the size correction then make its level too deep, so that isn't settled. In our tests such acceptors came out 0.15 to 0.35 eV deeper than measured.", "With r²SCAN, VASP also relaxed the states that are stable or nearly so in a larger supercell, of 184 atoms whose images lie 13.0 Å apart, and corrected them likewise. That changed their energies by −0.02 eV at −1. HSE06 wasn't run in that cell, and its energies at those charges are given the same changes.", "As the Fermi level rises through the gap, the defect's charge goes from 0 to −1. (0/−1) isn't settled, and came out 0.32 eV above the valence-band top and 2.82 eV below the conduction-band bottom. No positive state was found to be stable in the gap (though the crossing (+1/0) lies only 0.07 eV inside the valence band).", "Counting from the valence-band top, the study from r²SCAN's energies, in the same gap, has (0/−1) shallow, about 0.15 eV from the valence-band top by a hydrogen-like model.", "At a charge of −1, it has 4 C at 1.76 Å, where Si had 4 C at 1.89 Å. At a charge of 0, with one unpaired electron and 33% of the atoms' spin on seven C, it has 4 C at 1.74 to 1.77 Å, where Si had 4 C at 1.89 Å.", "The defect's own relaxation in HSE06 gained 0.08 eV at +1, 0.01 eV at 0 and 0.00 eV at −1. At a charge of 0 a carrier has a wide orbital, which in so small a cell gains up to 0.13 eV too much by exchange with itself, so it may be bound that much less.", "The following capture's numbers are only for information, and aren't settled, since its level isn't. At a charge of 0 the defect can capture an electron from the conduction-band bottom, which frees 2.82 eV. The atoms then move, by 0.3 amu^½ Å in mass-weighted distance, and give 0.13 eV to phonons, so the emission peaks at 2.69 eV. Of that relaxation, 0.08 eV is the correction for the cell's size, mostly for the ions' polarisation beyond it. The motion and its forces are only those within the cell. They relax too little within the cell for the phonons' energy to be told from noise, but by a classical estimate the band is 0.19 eV wide at half its height at 300 K. As it came, that energy is 95 meV, for a Huang–Rhys factor of 1.3, which is only for information. The two states' parabolas cross 14.2 eV up, which is the classical barrier to capture without light. Any error in HSE06's gap passes into these energies.", "The levels on the other site are only for information, and are from r²SCAN's energies in the first supercell, counted from HSE06's valence-band top. On Si1 it costs 0.04 eV more in mid-gap, and has (0/−1) shallow, about 0.15 eV from the valence-band top by a hydrogen-like model.", "HSE06 often makes so wide a gap too narrow, by a few tenths of an eV or, in the widest, by over 2 eV, so levels may lie further from one edge or both than is given, and one just inside the true gap may be missed.", "The remaining notes are on the crystal's structure and ground state.", "Another structure of this formula is level with the crystal within the error of its estimate. The estimate rests on a stored DFT result in VASP's r²SCAN, shifted by a fit to the scale of our DFT code's r²SCAN. Only the shift depends on a structure that a learned potential relaxed."]}, "run_times": {"this_property": ["Our DFT code, r²SCAN single point (8 atoms, 192 k-points): 10 s on 4 vCPUs (Intel Xeon).", "Our DFT code, HSE06 single point with band energies (8 atoms, 192 k-points, bands at 2 k-points): 10 s on 16 vCPUs (Intel Xeon).", "Our DFT code, r²SCAN single point with band energies (8 atoms, 300 k-points, bands at 4 k-points): 7 s on 4 vCPUs (Intel Xeon).", "Our DFT code, r²SCAN DFPT Γ-point phonons, permittivity and Born charges with their ground state (8 atoms, 192 k-points, 192-point k-mesh for the density and further k-points of its own for the field's response): 13 s on 16 vCPUs (Intel Xeon).", "pydefect, finite-size charge corrections, 21 runs: 2 to 4 s each on 4 vCPUs (AMD EPYC), summing to 53 s.", "Its runs, timed or not, include those on the perfect crystal, and the semilocal search for the defect's structures."]}}